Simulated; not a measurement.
{"formula": "TlInS2", "space_group": "R-3m", "property": "relaxed structure and formation energy", "method": {"name": "r²SCAN", "program": "our DFT code", "known_error": "On compounds other than oxides and halides in our tests, it missed measured formation enthalpies by 0.06 eV per atom and volumes by 1.6% on average. Its competing phases and elements may have used any of our builds. Put on one zero, their energies agreed within 0.13 meV per atom in nine of ten, but about one magnetic run in fifty ended in another state."}, "notes": ["A learned potential took the relaxation's first steps, and DFT finished it. No distortion of lower symmetry was looked for, except any that an order of spins or orbitals brings, so the crystal may be unstable against one.", "The values with spin–orbit coupling rest on a further run, with no atom moved. All the others leave it out. In our tests on six compounds, our DFT code and VASP differed by 0.01 eV per atom on average in the coupling's effect on the formation energy.", "The hull is built from a list of measured and predicted phases of these elements, in the same method. Most of those were relaxed by a learned potential and then loosely by DFT, which in a few left the potential's cell as it was.", "Without spin–orbit coupling, which lowers free atoms of Tl, Pb, Bi and Po, the cohesive energy is too high.", "The measured crystal that matches it was made under high pressure, and may be only metastable at normal pressure.", "The formation energy is relative to hcp Tl, tetragonal In and orthorhombic S₈."], "caution": "Some of these results are doubtful; see the notes after them.", "values": {"formation_energy_eV_per_atom": -0.7, "energy_above_hull_meV_per_atom": 0, "cohesive_energy_eV_per_atom": 3.3, "band_gap_eV": 0.97, "gap_is_direct": false, "least_direct_gap_eV": 1.61, "density_g_per_cm3": 6.56, "volume_Å3_per_atom": 24.25, "magnetic_order": "none", "formation_energy_with_spin_orbit_eV_per_atom": -0.662, "band_gap_with_spin_orbit_eV": 0.9, "least_direct_gap_with_spin_orbit_eV": 1.55, "dimensions_of_bonding": 3, "is_polar": false, "nearest_neighbours_Å": {"In–S": 2.66, "Tl–S": 3.21}, "neighbours": {"Tl": "6 S at 3.21 Å", "In": "6 S at 2.66 Å [InS₆ octahedron, angles 86 to 94°]", "S": "3 In at 2.66 Å and 3 Tl at 3.21 Å"}, "shortest_distances_of_other_pairs_Å": {"Tl–Tl": 3.87, "In–In": 3.87}, "lowest_mixture_of_other_formulas": [{"formula": "TlIn3S5", "space_group": "C2/m", "share_of_atoms": 0.562, "formation_energy_eV_per_atom": -0.745, "structure_is_from": "the Materials Project"}, {"formula": "Tl3InS3", "space_group": "P2_1/m", "share_of_atoms": 0.438, "formation_energy_eV_per_atom": -0.599, "structure_is_by_analogy": true}], "energy_above_that_mixture_meV_per_atom": -18}, "measured": ["Measured at an unlisted temperature: a = 3.819 Å and c = 22.227 Å (Zeitschrift für Naturforschung B 29, 181, 1974; COD 7222900). That crystal was made under high pressure. The relaxed volume is 3.7% larger. In the measured cell, the relaxed fractional coordinates put every atom within 0.02 Å of its measured place.", "Measured on TlInS2 (layered, C2/c): band gap 2.28 eV (fundamental absorption edge).", "Measured on TlInS2 (monoclinic layered, C2/c): band gap 2.23 eV (300 K, optical measurements).", "Measured on TlInS2 (layered, C2/c): smallest direct gap 2.58 eV (10 K, absorption and reflection spectroscopy).", "Measured on TlInS2 (monoclinic layered, C2/c): smallest direct gap 2.28 eV (300 K, optical measurements).", "Measured: volume 23.39 Å³/atom (diffraction)."], "structure": {"cell": {"a": 3.871, "c": 22.428}, "sites": [["Tl", "3a", 0, 0, 0], ["In", "3b", 0, 0, 0.5], ["S", "6c", 0, 0, 0.2307]], "relaxed_in": "r²SCAN", "before_relaxation": {"source": "a measured one from the Crystallography Open Database", "space_group": "R-3m", "cell": {"a": 3.819, "c": 22.227}, "sites": [["Tl", "3a", 0, 0, 0], ["In", "3b", 0, 0, 0.5], ["S", "6c", 0, 0, 0.23]]}}, "notes_on_the_results": {"notes": ["Through its 6 S, Tl shares edges with 6 Tl and 6 In, and corners with 6 In. Through its 6 S, In shares edges with 6 Tl and 6 In, and corners with 6 Tl.", "Another structure of this formula, a measured one (COD 7222901) in space group P6_3/mmc, lies 2 meV per atom below the crystal, which counts as a tie, and has nearly the same volume.", "The relaxed crystal is itself among the listed phases, one from the Materials Project, and the Materials Project or the COD lists a sample in its space group.", "No moments survive from a start with parallel spins.", "The band gap is indirect, from the zone-boundary point k = (0, 0, 1.5) to the zone-boundary point k = (0.5, 0, 0.5). The least direct gap lies at the zone-boundary point k = (0, 0, 1.5). Here k is in the reciprocal axes of the conventional cell.", "Without spin–orbit coupling, a narrow gap in r²SCAN of a compound of Sb, Te, Hg or Tl can be too wide as well as too narrow."]}, "run_times": {"relaxation_and_ground_state": ["Our DFT code, r²SCAN single point, 2 runs (4 atoms): 4 s (100 k-points, spin-polarised) and 4 s (196 k-points) on 4 vCPUs (AMD EPYC).", "Our DFT code, r²SCAN relaxation, 2 runs (4 atoms): 6 s (100 k-points, 5 steps) and 8 s (400 k-points, 4 steps) on 4 vCPUs (AMD EPYC).", "Our DFT code, r²SCAN single point with band energies, 2 runs (4 atoms, 256 k-points): 5 s (bands at 34 k-points) and 7 s (bands at 150 k-points) on 4 vCPUs (AMD EPYC).", "Our DFT code, r²SCAN+SOC single point with band energies (4 atoms, 196 k-points, bands at 9 k-points): 7 s on 4 vCPUs (AMD EPYC).", "Together these used 2.7 vCPU-minutes."]}}